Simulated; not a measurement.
{"formula": "Ni2ZrSn", "space_group": "Fm-3m", "property": "relaxed structure and ground state", "method": {"name": "PBEsol", "program": "dft", "in_general": "The crystal is relaxed with density functional theory in a plane-wave PAW code, using PBEsol, a GGA functional, with spin. DFT starts from a learned potential's guess (PET-MAD or PET-OMat) where that lies near the starting structure, and from the starting structure too where the guess goes far. A few collinear magnetic orders are tried wherever a moment survives, and the relaxation keeps the starting symmetry unless such an order lowers it. All this is at 0 K, for perfectly ordered crystals, without zero-point energy, spin–orbit coupling, a Hubbard U or long-range dispersion forces."}, "structure": {"cell": {"a": 6.228}, "sites": [["Ni", "8c", 0.25, 0.25, 0.25], ["Zr", "4a", 0, 0, 0], ["Sn", "4b", 0.5, 0.5, 0.5]], "relaxed_in": "PBEsol", "starting_structure": "a measured one from the Crystallography Open Database", "before_relaxation": {"space_group": "Fm-3m", "cell": {"a": 6.276}, "sites": [["Ni", "8c", 0.25, 0.25, 0.25], ["Zr", "4a", 0, 0, 0], ["Sn", "4b", 0.5, 0.5, 0.5]]}}, "values": {"volume_Å3_per_atom": 15.1, "density_g_per_cm3": 9.0, "formation_energy_eV_per_atom": -0.549, "band_gap_eV": 0.0, "magnetic_order": "none"}, "measured": ["Measured at an unlisted temperature: a = 6.276 Å (Journal of Magnetism and Magnetic Materials 30, 374, 1983; COD 1539558). The relaxed volume is 2.3% smaller."], "notes_on_the_results": {"notes": ["Relaxed Ni₂ZrSn: space group Fm-3m, 4 atoms in the primitive cell, 15.10 Å³ per atom, 9.00 g/cm³", "Neighbours: Ni has 4 Zr at 2.70 Å, 4 Sn at 2.70 Å and 6 Ni at 3.11 Å. Zr has 8 Ni at 2.70 Å and 6 Sn at 3.11 Å. Sn has 8 Ni at 2.70 Å and 6 Zr at 3.11 Å.", "Formation energy: −0.549 eV per atom, from ferromagnetic fcc Ni (space group Fm-3m), hcp Zr (space group P6_3/mmc) and white Sn (space group I4_1/amd; PBEsol puts this form 26 meV per atom lower than grey Sn).", "Magnetism: no moments. No lower state came from starting with parallel spins.", "Band gap (PBEsol): none, so it is a metal. The density of states at the Fermi level, averaged over about 0.1 eV, is 0.53 per eV per atom."]}, "run_times": {"this_calculation": ["PBEsol single point, 4 runs (4 atoms): from 2 s (8×8×8 k-mesh, light settings) to 3 s (8×8×8 k-mesh, spin-polarised, light settings) on 4 vCPUs (AMD EPYC), summing to 11 s.", "PBEsol relaxation, 2 runs (4 atoms): 4 s (9×9×9 k-mesh, 5 steps) and 5 s (15×15×15 k-mesh, 4 steps) on 4 vCPUs (AMD EPYC).", "PBEsol single point with band energies (4 atoms, 9×9×9 k-mesh, bands at 132 k-points): 3 s on 4 vCPUs (AMD EPYC).", "Together these used 92 vCPU-seconds."]}}